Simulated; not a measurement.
{"material": "amorphous Sr₀.₇Zr₀.₃O₁.₃ on monolayer WS₂", "family": "amorphous insulators on monolayer channels", "design": {"channel": "WS2", "host": "Sr", "guest": "Zr", "share": 0.3, "nitrogen": 0}, "what": "one periodic stack of partly crystallised Sr₀.₇Zr₀.₃O₁.₃ and monolayer WS₂, with two interfaces", "formula": "Sr33W12Zr14H8O65S24", "method": "A stack is periodic, with one perfect trigonal prismatic sheet of 12 formula units between the two faces of a film of the insulator. The film was melted and quenched alone by the learned potential PET-MAD, with every mass set to 25 u, and four hydrogens on each face, which extra anions balance (two H₂O in an oxide). Restraints kept it within 21 Å, the anions apart, and each hydrogen on an anion near its face. That potential, with D3's dispersion, laid the sheet on the film and set the stack's height. Then r²SCAN+rVV10 relaxed its atoms for up to about eight steps at Γ, and r²SCAN at one other k-point lined up the sheet and the film's middle by the potentials at their atoms. The insulator's edges are medians over 6 cells of the glass alone, which PET-MAD quenched and r²SCAN relaxed. They are from PBE0 with 1/ε∞ of exact exchange, in one snapshot of PET-MAD's zero-point and 300 K vibrations. The sheet is cut from the 2H crystal, as r²SCAN+rVV10 relaxes that. Its edges are the free sheet's in HSE06, each moved as spin–orbit coupling moves r²SCAN's. The code is our DFT code, but for the crystal, the spin–orbit shifts and the glass's ε∞, which are VASP's.", "check_against_measurements": {"summary": "This method failed its check, against 20 barriers for holes by photoemission on MoS₂ and WS₂ of one or more layers. A change of insulator was 1.31 eV off (root mean square), where 0.5 was allowed and predicting no change gives 1.28. The values were 1.0 eV off, and the worst, one each of TiO₂ and ZnO, 2.5 eV. Three changes of channel on silica were 0.95 eV off, against 0.57. Six conduction edges by internal photoemission were from 0.4 eV too low to 1.4 eV too high. These figures are from before hydrogen was tethered to the anions in the melt. The channel's gap, which the barrier for electrons subtracts, is unchecked, as are the density, the permittivity and the bonds.", "properties": {}}, "caveats": ["The barriers rest on the dipoles of the film's faces, which the potential and the assumed amount of hydrogen set, and the standard errors leave that out. The potential feels no long-range field, and nothing keeps a film unpolarised. So a stack's barriers are for the film's middle, between faces whose own can differ by 2 eV. An insulator that is grown on a sheet may meet it quite differently, and its screening of the sheet's gap isn't included.", "A stack has a gap if r²SCAN gives it over 0.3 eV at its one k-point. The others are averaged in, and the mean is unsound if they are the majority.", "By our own rule, a cell is partly crystallised if its cations' strongest Bragg peak is over half a perfect crystal's. Glassy ones have 0.15 to 0.4 of it, and some lie between.", "The hybrid's gaps of these glasses can miss those of real films by about 2 eV either way. Silica's is 9.9 eV against a measured 8.9 (Afanas'ev and Stesmans, 2000).", "The quick quench leaves defects in some films, such as molecules of water, or silicon with under four anions."], "this_stack": {"electron_barrier_ev": 3.498, "hole_barrier_ev": -0.502, "r2scan_gap_at_one_k_point_ev": 0.57}, "mean_of_all_stacks": {"electron_barrier_ev": 3.346, "hole_barrier_ev": -0.35, "percent_with_a_gap": 86.667}, "partly_crystallised": true, "strongest_bragg_peak_of_the_cations": 0.544, "closest_pair_across_without_hydrogen": {"atoms": "S–O", "angstrom": 2.7}, "hydrogens_on_no_anion": 0, "oxygens_with_two_or_more_hydrogens": 0, "quench_ps": 15.3, "structure_from_learned_potential": {"lattice_angstrom": [[10.97, 0.0, 0.0], [-5.485, 9.5, 0.0], [0.0, 0.0, 26.047]], "sites_fractional": [["W", 0.1894, 0.6753, 0.0528], ["S", 0.8555, 0.3416, 0.9915], ["S", 0.8582, 0.3413, 0.1106], ["W", 0.358, 0.0081, 0.055], ["S", 0.023, 0.677, 0.9929], ["S", 0.0215, 0.6729, 0.1131], ["W", 0.1896, 0.1762, 0.0536], ["S", 0.8568, 0.8424, 0.9937], ["S", 0.8545, 0.8411, 0.1131], ["W", 0.3563, 0.5093, 0.0515], ["S", 0.0235, 0.1729, 0.9922], ["S", 0.0227, 0.1775, 0.1124], ["W", 0.5225, 0.8414, 0.0528], ["S", 0.1902, 0.5105, 0.9916], ["S", 0.1895, 0.5075, 0.1118], ["W", 0.5235, 0.3425, 0.0523], ["S", 0.1927, 0.0094, 0.9971], ["S", 0.1897, 0.0097, 0.1144], ["W", 0.6887, 0.6755, 0.052], ["S", 0.3556, 0.3402, 0.9923], ["S", 0.3577, 0.3443, 0.1117], ["W", 0.8564, 0.0088, 0.053], ["S", 0.5238, 0.6769, 0.9917], ["S", 0.522, 0.6741, 0.1121], ["W", 0.6902, 0.1747, 0.0522], ["S", 0.3563, 0.8434, 0.9934], ["S", 0.3564, 0.8399, 0.1137], ["W", 0.8561, 0.5086, 0.0518], ["S", 0.5217, 0.1733, 0.9933], ["S", 0.5263, 0.1781, 0.1129], ["W", 0.0224, 0.8411, 0.0543], ["S", 0.6896, 0.5091, 0.9918], ["S", 0.6891, 0.5102, 0.1112], ["W", 0.024, 0.3421, 0.0511], ["S", 0.6894, 0.0073, 0.9928], ["S", 0.6893, 0.0089, 0.1126], ["O", 0.1491, 0.8299, 0.3874], ["Sr", 0.8864, 0.6347, 0.7224], ["Sr", 0.1175, 0.1744, 0.6373], ["Zr", 0.1651, 0.516, 0.6674], ["O", 0.0344, 0.0453, 0.2294], ["O", 0.967, 0.4322, 0.3588], ["O", 0.6338, 0.427, 0.6937], ["Zr", 0.2339, 0.0054, 0.7671], ["O", 0.3418, 0.9426, 0.2448], ["O", 0.84, 0.021, 0.6526], ["O", 0.1941, 0.2279, 0.3137], ["Sr", 0.4327, 0.9774, 0.4199], ["O", 0.7965, 0.4993, 0.8002], ["Sr", 0.471, 0.8278, 0.2827], ["O", 0.9519, 0.8704, 0.4651], ["O", 0.035, 0.934, 0.5881], ["O", 0.4342, 0.5937, 0.5077], ["Sr", 0.1597, 0.6239, 0.4086], ["Sr", 0.3423, 0.3394, 0.459], ["O", 0.1275, 0.4279, 0.2731], ["O", 0.9051, 0.7109, 0.2858], ["O", 0.5382, 0.5299, 0.7845], ["O", 0.2758, 0.5745, 0.5952], ["Sr", 0.7839, 0.4534, 0.6088], ["O", 0.6465, 0.8565, 0.7452], ["Sr", 0.9584, 0.5256, 0.2735], ["O", 0.0874, 0.0257, 0.7125], ["O", 0.0914, 0.1531, 0.4488], ["Zr", 0.4869, 0.6396, 0.3817], ["O", 0.7836, 0.66, 0.5692], ["O", 0.7955, 0.7607, 0.6744], ["O", 0.6291, 0.1738, 0.6359], ["Zr", 0.5958, 0.3713, 0.7806], ["O", 0.8512, 0.8165, 0.784], ["O", 0.4831, 0.7703, 0.8336], ["O", 0.7914, 0.1389, 0.8677], ["O", 0.8559, 0.9919, 0.5341], ["Zr", 0.6304, 0.7278, 0.8154], ["O", 0.7442, 0.7642, 0.8764], ["Sr", 0.2564, 0.7013, 0.7912], ["O", 0.5248, 0.6212, 0.3106], ["Zr", 0.1325, 0.9948, 0.4134], ["O", 0.8452, 0.5595, 0.4583], ["O", 0.508, 0.9409, 0.5065], ["Zr", 0.1097, 0.3375, 0.3401], ["O", 0.0109, 0.3334, 0.627], ["O", 0.647, 0.0754, 0.3064], ["O", 0.2149, 0.0031, 0.4944], ["O", 0.0664, 0.9195, 0.9], ["Sr", 0.1251, 0.9322, 0.2902], ["O", 0.9814, 0.9499, 0.3602], ["Zr", 0.8658, 0.9458, 0.7258], ["O", 0.9141, 0.1249, 0.7663], ["Sr", 0.0281, 0.7412, 0.5187], ["Sr", 0.1933, 0.2872, 0.7596], ["O", 0.6766, 0.2065, 0.4224], ["O", 0.4584, 0.341, 0.2426], ["O", 0.6779, 0.7912, 0.4047], ["Sr", 0.4066, 0.4451, 0.5849], ["O", 0.551, 0.5006, 0.4102], ["O", 0.106, 0.7943, 0.7616], ["Sr", 0.6782, 0.6673, 0.4864], ["O", 0.3425, 0.8635, 0.5949], ["Sr", 0.6664, 0.5855, 0.2415], ["Sr", 0.4496, 0.3332, 0.3361], ["O", 0.1884, 0.2544, 0.5466], ["Sr", 0.0823, 0.4115, 0.5408], ["Sr", 0.7153, 0.0785, 0.5656], ["O", 0.3457, 0.9691, 0.8207], ["Sr", 0.8415, 0.0183, 0.4295], ["O", 0.8193, 0.3308, 0.5303], ["O", 0.9063, 0.1713, 0.3531], ["O", 0.4012, 0.7703, 0.3729], ["O", 0.3687, 0.9995, 0.705], ["O", 0.3322, 0.6812, 0.704], ["O", 0.6974, 0.361, 0.3141], ["O", 0.659, 0.821, 0.2298], ["Sr", 0.5046, 0.8923, 0.6666], ["Zr", 0.7647, 0.2487, 0.3515], ["Sr", 0.841, 0.691, 0.3771], ["O", 0.3372, 0.1373, 0.3971], ["Sr", 0.1609, 0.853, 0.6512], ["Sr", 0.5229, 0.6047, 0.6981], ["Zr", 0.0632, 0.0526, 0.5198], ["O", 0.0163, 0.5965, 0.6499], ["O", 0.5454, 0.2897, 0.8568], ["Sr", 0.5816, 0.0152, 0.8074], ["O", 0.395, 0.2313, 0.749], ["Sr", 0.4102, 0.0866, 0.552], ["O", 0.5522, 0.3452, 0.5142], ["Sr", 0.8417, 0.2308, 0.6943], ["Sr", 0.934, 0.0156, 0.8561], ["O", 0.0667, 0.4335, 0.7394], ["Sr", 0.9364, 0.7057, 0.8507], ["Sr", 0.3139, 0.0941, 0.8879], ["O", 0.1984, 0.6604, 0.5011], ["O", 0.6572, 0.2295, 0.7548], ["O", 0.5992, 0.7967, 0.596], ["Zr", 0.8035, 0.8372, 0.6033], ["Sr", 0.9015, 0.352, 0.8126], ["Zr", 0.7156, 0.3639, 0.4754], ["O", 0.1746, 0.1059, 0.8199], ["O", 0.2654, 0.4652, 0.3916], ["O", 0.3736, 0.2081, 0.6244], ["Sr", 0.2273, 0.3003, 0.2261], ["O", 0.7757, 0.4296, 0.2109], ["Zr", 0.3825, 0.7403, 0.5416], ["Zr", 0.4901, 0.2055, 0.6807], ["O", 0.0698, 0.5647, 0.8593], ["O", 0.2827, 0.4078, 0.6756], ["Sr", 0.5714, 0.2078, 0.2381], ["Sr", 0.8426, 0.9815, 0.2935], ["H", 0.3137, 0.9179, 0.2096], ["H", 0.677, 0.8614, 0.196], ["H", 0.8084, 0.4431, 0.1762], ["H", 0.9936, 0.9937, 0.1983], ["H", 0.6096, 0.3547, 0.8819], ["H", 0.0244, 0.8789, 0.9325], ["H", 0.1091, 0.5651, 0.8922], ["H", 0.765, 0.1419, 0.9026]]}, "structure_after_r2scan": {"lattice_angstrom": [[10.97, 0.0, 0.0], [-5.485, 9.5, 0.0], [0.0, 0.0, 26.047]], "sites_fractional": [["W", 0.1835, 0.6311, 0.0521], ["S", 0.8498, 0.2985, 0.991], ["S", 0.8507, 0.2965, 0.1112], ["W", 0.3509, 0.9634, 0.0538], ["S", 0.0165, 0.6322, 0.9921], ["S", 0.0165, 0.63, 0.1125], ["W", 0.183, 0.1299, 0.0521], ["S", 0.8484, 0.7952, 0.9928], ["S", 0.848, 0.7968, 0.1127], ["W", 0.3501, 0.4649, 0.0513], ["S", 0.017, 0.1301, 0.9911], ["S", 0.0163, 0.1318, 0.1116], ["W", 0.5167, 0.7967, 0.0517], ["S", 0.1835, 0.4656, 0.9911], ["S", 0.1826, 0.4629, 0.1118], ["W", 0.5163, 0.2976, 0.0517], ["S", 0.1856, 0.9623, 0.9939], ["S", 0.1832, 0.9645, 0.1137], ["W", 0.6811, 0.63, 0.0516], ["S", 0.3493, 0.2971, 0.9915], ["S", 0.35, 0.2979, 0.1118], ["W", 0.8497, 0.9638, 0.0517], ["S", 0.5167, 0.6314, 0.9906], ["S", 0.5155, 0.6299, 0.1123], ["W", 0.684, 0.1307, 0.0513], ["S", 0.3499, 0.7983, 0.9921], ["S", 0.3506, 0.7955, 0.1131], ["W", 0.849, 0.4642, 0.0518], ["S", 0.515, 0.1288, 0.992], ["S", 0.5195, 0.133, 0.1125], ["W", 0.0163, 0.7974, 0.0531], ["S", 0.6825, 0.464, 0.9911], ["S", 0.6807, 0.4641, 0.1116], ["W", 0.0165, 0.2974, 0.0509], ["S", 0.6832, 0.9628, 0.9909], ["S", 0.6833, 0.9644, 0.1116], ["O", 0.157, 0.8431, 0.3891], ["Sr", 0.8821, 0.6475, 0.7197], ["Sr", 0.1166, 0.1892, 0.6375], ["Zr", 0.1632, 0.5316, 0.6656], ["O", 0.0544, 0.0535, 0.2294], ["O", 0.9758, 0.4402, 0.3611], ["O", 0.6279, 0.4421, 0.6948], ["Zr", 0.229, 0.0213, 0.7652], ["O", 0.3589, 0.9553, 0.2454], ["O", 0.8355, 0.0364, 0.6525], ["O", 0.2075, 0.2398, 0.3162], ["Sr", 0.4361, 0.9849, 0.4214], ["O", 0.7928, 0.5213, 0.8006], ["Sr", 0.4874, 0.8404, 0.2837], ["O", 0.9547, 0.8812, 0.4655], ["O", 0.034, 0.9478, 0.5894], ["O", 0.4369, 0.6056, 0.5079], ["Sr", 0.169, 0.636, 0.4097], ["Sr", 0.3441, 0.3513, 0.4608], ["O", 0.1311, 0.4305, 0.2744], ["O", 0.9175, 0.7203, 0.2864], ["O", 0.5356, 0.5505, 0.7848], ["O", 0.276, 0.5867, 0.595], ["Sr", 0.7801, 0.4632, 0.6055], ["O", 0.6429, 0.8738, 0.7467], ["Sr", 0.967, 0.5321, 0.2767], ["O", 0.0836, 0.0404, 0.7128], ["O", 0.0946, 0.1644, 0.449], ["Zr", 0.4919, 0.6456, 0.3811], ["O", 0.7827, 0.6739, 0.5707], ["O", 0.7911, 0.7773, 0.6754], ["O", 0.6273, 0.19, 0.6366], ["Zr", 0.5922, 0.3908, 0.7807], ["O", 0.8471, 0.8371, 0.7852], ["O", 0.4751, 0.7818, 0.8338], ["O", 0.7787, 0.1538, 0.8661], ["O", 0.856, 0.0022, 0.5344], ["Zr", 0.6271, 0.7467, 0.8157], ["O", 0.7438, 0.7875, 0.8786], ["Sr", 0.2484, 0.7111, 0.788], ["O", 0.5268, 0.6234, 0.3097], ["Zr", 0.1393, 0.0088, 0.4155], ["O", 0.8477, 0.5702, 0.4598], ["O", 0.5116, 0.9541, 0.5075], ["Zr", 0.1177, 0.3456, 0.3427], ["O", 0.0101, 0.3477, 0.6264], ["O", 0.6632, 0.0887, 0.3043], ["O", 0.2157, 0.0149, 0.4962], ["O", 0.0501, 0.9464, 0.9055], ["Sr", 0.1389, 0.9385, 0.2943], ["O", 0.9907, 0.9614, 0.3607], ["Zr", 0.8615, 0.9615, 0.7248], ["O", 0.9127, 0.1434, 0.7648], ["Sr", 0.0331, 0.7535, 0.5199], ["Sr", 0.1918, 0.3064, 0.7588], ["O", 0.679, 0.2169, 0.4211], ["O", 0.4743, 0.3512, 0.2407], ["O", 0.6828, 0.7959, 0.4039], ["Sr", 0.4078, 0.4574, 0.5856], ["O", 0.5534, 0.5055, 0.4105], ["O", 0.1008, 0.8092, 0.7598], ["Sr", 0.6796, 0.6741, 0.487], ["O", 0.3437, 0.8766, 0.595], ["Sr", 0.6798, 0.5956, 0.246], ["Sr", 0.463, 0.3405, 0.3382], ["O", 0.1887, 0.2659, 0.547], ["Sr", 0.0846, 0.4249, 0.5397], ["Sr", 0.7192, 0.0936, 0.566], ["O", 0.3311, 0.98, 0.8227], ["Sr", 0.8429, 0.0231, 0.4305], ["O", 0.8205, 0.3405, 0.5293], ["O", 0.9154, 0.1798, 0.3545], ["O", 0.4099, 0.7796, 0.372], ["O", 0.3697, 0.0152, 0.7075], ["O", 0.3291, 0.6983, 0.7023], ["O", 0.7112, 0.3726, 0.3134], ["O", 0.6746, 0.8279, 0.2296], ["Sr", 0.5059, 0.91, 0.666], ["Zr", 0.7756, 0.2578, 0.3524], ["Sr", 0.8541, 0.706, 0.3796], ["O", 0.3445, 0.1487, 0.3995], ["Sr", 0.1633, 0.8677, 0.6507], ["Sr", 0.5187, 0.6216, 0.6975], ["Zr", 0.0637, 0.0634, 0.5208], ["O", 0.0144, 0.6097, 0.6482], ["O", 0.5328, 0.3098, 0.8581], ["Sr", 0.5672, 0.0272, 0.805], ["O", 0.3916, 0.2464, 0.7501], ["Sr", 0.4127, 0.1008, 0.553], ["O", 0.559, 0.3599, 0.5163], ["Sr", 0.841, 0.2488, 0.6935], ["Sr", 0.9263, 0.0392, 0.8513], ["O", 0.0656, 0.4546, 0.7391], ["Sr", 0.9465, 0.7364, 0.8454], ["Sr", 0.301, 0.1106, 0.8856], ["O", 0.2042, 0.6757, 0.5013], ["O", 0.656, 0.2498, 0.756], ["O", 0.597, 0.8091, 0.5959], ["Zr", 0.802, 0.8507, 0.6031], ["Sr", 0.8955, 0.3705, 0.8112], ["Zr", 0.7165, 0.374, 0.4747], ["O", 0.1667, 0.1204, 0.8189], ["O", 0.2714, 0.4762, 0.3932], ["O", 0.3707, 0.2192, 0.6258], ["Sr", 0.2422, 0.3108, 0.2307], ["O", 0.7951, 0.434, 0.2082], ["Zr", 0.3875, 0.7532, 0.5423], ["Zr", 0.49, 0.2221, 0.6818], ["O", 0.0633, 0.5839, 0.8589], ["O", 0.2797, 0.4224, 0.676], ["Sr", 0.5883, 0.2173, 0.2395], ["Sr", 0.8609, 0.996, 0.2935], ["H", 0.3207, 0.9339, 0.2111], ["H", 0.7019, 0.8763, 0.1972], ["H", 0.8471, 0.4568, 0.1767], ["H", 0.0127, 0.9922, 0.2003], ["H", 0.5969, 0.3802, 0.8818], ["H", 0.9639, 0.8934, 0.9248], ["H", 0.1166, 0.5952, 0.8896], ["H", 0.7467, 0.1569, 0.9002]]}, "definitions": "The barrier for holes is the channel's valence edge less the insulator's, and that for electrons is the insulator's conduction edge less the channel's. By our own rule, the glass's valence edge passes over one filled level for every 20 anions, which in oxides usually puts it 0.2 to 0.7 eV under the highest, and with nitrogen can put it further. Its conduction edge passes over up to as many empty levels that are spread over fewer than ten atoms.", "run_times": ["r²SCAN and HSE06 on the channel in our DFT code, 2 runs (3 to 12 atoms): 22 to 28 s each on 16 vCPUs (AMD EPYC, Intel Xeon).", "melt, quench and vibrations of the glass with PET-MAD, 6 runs (99 atoms): 1,698 to 3,676 s each on 4 vCPUs (AMD EPYC).", "r²SCAN relaxation of the glass in our DFT code, 6 runs (99 atoms): 137 to 946 s each on 16 vCPUs (AMD EPYC, Intel Xeon).", "levels of the glass in our DFT code, once with HSE06 and twice with dielectric-dependent PBE0, 6 runs (99 atoms): 280 to 644 s each on 16 vCPUs (AMD EPYC, Intel Xeon).", "melt and quench of the film with PET-MAD, 16 runs (120 atoms): 625 to 4,192 s each on 4 vCPUs (AMD EPYC, Intel Xeon).", "relaxation of the sheet on the film with PET-MAD and D3, 16 runs (156 atoms): 292 to 916 s each on 4 vCPUs (AMD EPYC).", "r²SCAN+rVV10 relaxation of the stack in our DFT code, 15 runs (156 atoms): 89 to 146 s each on 16 vCPUs (AMD EPYC, Intel Xeon).", "r²SCAN+rVV10 relaxation of the stack in our DFT code, with no result as it stopped with an error, 2 runs: 159 to 172 s each on 16 vCPUs (AMD EPYC)."]}